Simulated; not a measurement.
{"material": "amorphous SiO₂/largely crystalline HfO₂ with an oxide layer of 50% Sm and 50% Ti", "family": "dipole layers between amorphous silica and largely crystalline hafnia", "design": {"dopant": "Ti", "codopant": "Sm", "share": 50}, "added_cations_1e14_per_cm2": {"Sm": 3.63, "Ti": 3.63}, "method": "Learned potentials made this structure. NEP89 quenched the two films, and PET-MAD relaxed them, and then, with every mass set to 25 u, melted the middle of the stack at 5000 K, held it at 3200 K for 4.5 ps, cooled it to 1400 K in 9 ps and then to 100 K, and relaxed it. r²SCAN in our DFT code at 500 eV (PAW, Γ point, dipole correction) then relaxed it for up to 12 steps, towards 0.12 eV/Å. Atoms tagged 0 stayed where the potentials put them, and those tagged 2 moved as one body. The undoped stacks' and crystalline oxides' values were calculated beforehand in our DFT code, with the same PAW files. A threshold shift is the vacuum step of a blank, which is the same stack with a layer of HfO₂, less this stack's. The learned potential is poor for open 4f shells, so it melted Y in place of Sm, and only the DFT relaxation tells the two apart. There Sm is trivalent, with its 4f electrons held in the core, so their levels are left out of the gap.", "check_against_measurements": "This method missed its check: for six elements, differences between mean shifts were 0.32 V off, where 0.25 was allowed and predicting no change gives 0.44. That supports a large change's direction, and not its size. The other quantities are unchecked. No measured shift was compared for Sm. Measured with Ti alone, in other stacks: about +0.25 V for 1 nm of its oxide (Maeng et al., Applied Physics Letters 96, 082905, 2010).", "limits": "There is no silicon channel, gate metal or fixed charge, and the layer was put at the interface by hand. The potentials have no explicit long-range electrostatics. PET-MAD's energies favour large dipoles more than r²SCAN's do, so it probably exaggerates differences between layers. The slab's free faces can set its gap. The melt's height is fixed by an assumed volume for each oxide, which the added thickness mostly repeats.", "note": "This is one small glass. Its step scatters from glass to glass by 0.6 to 1.2 V, depending on the layer, so only the mean of many is a prediction. A state's shares are as our DFT code divides it among the atoms, and another division would give other shares.", "caution": "Some of these results are doubtful; see the notes after them.", "zero_of_the_shifts": "The blank only adds HfO₂ to HfO₂, which should shift nothing, yet its vacuum step lies 0.26 ± 0.05 V from that of the stack with no layer, for an unknown cause. So the zero of these shifts is unsure by about that much, and those from the blank were mostly more negative than the measured ones. This layer's mean shift is negative from the blank and positive from the stack with no layer, so the calculation doesn't show which way it moves a threshold.", "threshold_shift_of_all_cells_V": {"mean": -0.202, "standard_error": 0.065, "cells": 126, "mean_from_the_stack_with_no_layer": 0.062}, "r2SCAN": {"vacuum_step_hafnia_less_silica_eV": -1.143, "slab_gap_eV": 2.804, "highest_filled_state_shares": {"Si": 0.0, "O": 0.93, "Hf": 0.03, "Ti": 0.04, "Sm": 0.01}, "lowest_empty_state_shares": {"Si": 0.0, "O": 0.19, "Hf": 0.04, "Ti": 0.76, "Sm": 0.0}, "threshold_shift_V": -0.878, "largest_force_left_eV_per_angstrom": 0.849, "dopants": {"Sm": {"effective_coordination_number": 6.14, "oxygen_bond_angstrom": 2.367, "share_of_its_oxygens_on_Si": 0.15, "share_of_its_oxygens_on_Hf": 0.75}, "Ti": {"effective_coordination_number": 4.42, "oxygen_bond_angstrom": 1.91, "share_of_its_oxygens_on_Si": 0.22, "share_of_its_oxygens_on_Hf": 0.72}}, "Si_O_Si_bridges": 44, "oxygens_on_one_Si": 8, "O_O_bonds": 0}, "structure_from_the_learned_potentials": {"cell_angstrom": [10.5, 10.5, 29.0], "elements": "Si O O Si O O Si O O O O O O O O O O O Si Si O Si O O O O Si Si O O Si O O Si Si O Si O Si Si O O O O Si Si O O O O O O O Si Si O O O Si Si Si O O Si O O O Si O O O Si O Hf Hf O Hf O O O Hf O O Hf O O O O O O Hf Hf Hf O O O O Hf O Hf Hf O O Hf Hf O O Hf O Hf Hf O Hf O Hf O Hf O O O O O Hf O O Hf O O O Hf O O O O O O O O O O O Hf O Hf Ti Ti O Sm O O Sm O O O O O O O O O O Ti Sm Ti Sm O", "tags": "1101100101110010011011110110010001000101000001111001001000110110100010101112221221122122211212112222111212211222211211112211221211212112212211121111111111111111111111", "positions_angstrom": [[4.279, 9.902, 11.563], [3.507, 6.728, 9.807], [6.627, 9.704, 5.446], [10.047, 0.978, 11.202], [8.448, 5.434, 14.978], [6.718, 4.893, 7.64], [4.509, 2.993, 8.353], [5.894, 2.888, 9.156], [7.6, 8.615, 7.738], [0.551, 0.823, 12.489], [2.058, 6.406, 11.989], [7.079, 8.986, 10.494], [5.556, 5.339, 5.303], [1.045, 4.351, 5.964], [4.223, 9.985, 9.971], [8.348, 3.036, 8.303], [1.243, 9.675, 5.577], [7.464, 4.413, 10.353], [1.854, 4.82, 12.323], [0.204, 8.68, 6.354], [3.76, 8.391, 11.886], [7.39, 9.787, 11.895], [3.293, 0.416, 12.402], [9.448, 8.508, 9.976], [4.457, 6.346, 7.422], [8.526, 0.434, 11.553], [2.712, 7.469, 11.0], [7.862, 9.688, 6.523], [9.864, 2.401, 6.266], [9.936, 4.964, 9.653], [4.021, 10.445, 8.463], [7.293, 3.114, 5.855], [2.915, 6.08, 5.33], [0.362, 3.626, 9.804], [3.371, 5.82, 8.485], [4.822, 3.277, 6.774], [7.117, 3.914, 8.884], [0.294, 0.161, 10.005], [1.555, 5.878, 6.219], [8.632, 5.531, 10.476], [3.652, 4.265, 8.903], [3.831, 10.454, 5.342], [1.917, 5.953, 7.8], [3.85, 1.557, 8.552], [6.113, 4.17, 6.301], [1.897, 0.587, 13.349], [7.899, 6.663, 9.549], [6.089, 8.441, 15.047], [5.766, 10.197, 12.225], [1.891, 1.73, 6.195], [5.171, 9.845, 7.481], [1.492, 4.051, 10.914], [8.015, 0.734, 7.012], [0.844, 2.901, 6.7], [7.582, 9.095, 14.954], [9.223, 9.119, 5.845], [2.683, 10.059, 7.627], [0.941, 3.118, 8.313], [0.359, 9.119, 9.546], [7.977, 8.247, 9.333], [2.395, 0.167, 6.14], [1.592, 8.416, 10.307], [7.897, 9.114, 13.297], [8.362, 2.306, 6.832], [1.973, 9.724, 14.214], [4.749, 7.971, 5.424], [0.517, 7.113, 5.962], [4.431, 6.442, 5.808], [0.762, 7.378, 16.088], [0.293, 8.938, 7.961], [10.013, 2.478, 10.606], [5.069, 9.499, 5.882], [0.054, 5.628, 17.878], [6.31, 2.17, 19.532], [3.662, 0.39, 18.232], [3.717, 9.189, 21.878], [4.835, 7.441, 22.166], [6.2, 0.438, 23.639], [2.505, 7.382, 19.85], [3.716, 5.694, 21.878], [4.832, 0.44, 22.164], [7.688, 0.144, 15.498], [10.232, 2.218, 18.194], [7.498, 9.183, 23.267], [3.717, 2.192, 21.876], [10.384, 7.375, 19.888], [8.968, 5.687, 21.878], [6.244, 2.184, 21.68], [8.642, 0.434, 23.689], [7.586, 3.801, 19.499], [9.299, 7.466, 17.728], [2.25, 9.188, 23.271], [1.308, 5.716, 19.617], [3.393, 3.942, 23.69], [3.041, 3.983, 16.003], [5.012, 4.005, 19.955], [8.642, 3.932, 23.688], [4.832, 3.943, 22.164], [8.647, 7.436, 23.695], [7.495, 2.183, 23.265], [4.059, 3.278, 14.4], [4.899, 2.026, 18.063], [0.333, 0.758, 16.017], [2.247, 2.19, 23.266], [3.762, 3.798, 18.096], [0.951, 3.94, 23.64], [8.969, 9.183, 21.878], [1.02, 9.192, 19.576], [3.238, 0.143, 16.288], [10.086, 7.435, 22.17], [10.082, 3.935, 22.165], [0.998, 9.179, 21.687], [7.498, 5.684, 23.267], [10.363, 0.396, 20.098], [6.392, 9.288, 19.59], [3.399, 7.442, 23.697], [1.102, 2.144, 19.611], [5.176, 7.412, 20.02], [5.145, 1.591, 14.533], [5.074, 0.489, 20.098], [6.246, 9.182, 21.683], [6.205, 7.436, 23.64], [1.413, 5.474, 16.251], [2.354, 3.903, 19.627], [6.201, 3.938, 23.638], [2.247, 5.691, 23.27], [2.31, 0.414, 19.692], [0.994, 2.184, 21.682], [8.046, 2.674, 16.974], [9.112, 3.943, 18.158], [6.245, 5.686, 21.682], [2.336, 2.155, 17.782], [0.995, 5.684, 21.684], [10.316, 4.021, 19.999], [2.684, 5.771, 17.85], [3.393, 0.442, 23.689], [8.967, 2.183, 21.874], [7.932, 5.75, 17.815], [0.956, 7.435, 23.645], [0.952, 0.44, 23.64], [5.582, 4.505, 17.577], [6.286, 5.566, 19.186], [5.282, 6.795, 17.71], [10.083, 0.434, 22.165], [9.29, 4.75, 13.579], [1.956, 8.894, 16.019], [8.646, 3.114, 13.528], [4.485, 9.922, 14.71], [2.388, 8.96, 17.97], [8.93, 5.77, 12.028], [6.509, 6.018, 15.932], [4.917, 9.273, 18.202], [0.38, 3.749, 16.134], [10.231, 9.234, 17.975], [3.247, 4.198, 12.862], [0.756, 4.814, 13.554], [3.362, 7.994, 15.687], [7.42, 0.528, 19.038], [8.441, 8.149, 15.996], [2.201, 1.901, 14.314], [5.746, 4.248, 14.765], [1.348, 2.142, 16.103], [7.207, 2.444, 14.989], [3.87, 7.63, 18.481], [9.026, 0.56, 17.403], [7.784, 8.112, 18.893]]}, "structure_after_r2SCAN": {"cell_angstrom": [10.5, 10.5, 29.0], "elements": "Si O O Si O O Si O O O O O O O O O O O Si Si O Si O O O O Si Si O O Si O O Si Si O Si O Si Si O O O O Si Si O O O O O O O Si Si O O O Si Si Si O O Si O O O Si O O O Si O Hf Hf O Hf O O O Hf O O Hf O O O O O O Hf Hf Hf O O O O Hf O Hf Hf O O Hf Hf O O Hf O Hf Hf O Hf O Hf O Hf O O O O O Hf O O Hf O O O Hf O O O O O O O O O O O Hf O Hf Ti Ti O Sm O O Sm O O O O O O O O O O Ti Sm Ti Sm O", "tags": "1101100101110010011011110110010001000101000001111001001000110110100010101112221221122122211212112222111212211222211211112211221211212112212211121111111111111111111111", "positions_angstrom": [[4.243, 9.962, 11.49], [3.453, 6.828, 9.745], [6.627, 9.704, 5.446], [9.866, 1.131, 10.966], [8.288, 4.783, 15.099], [6.718, 4.893, 7.64], [4.509, 2.993, 8.353], [5.894, 2.887, 9.151], [7.6, 8.615, 7.738], [0.374, 0.802, 12.184], [1.854, 6.642, 11.778], [6.976, 9.144, 10.278], [5.556, 5.339, 5.303], [1.045, 4.351, 5.964], [4.271, 9.894, 9.905], [8.348, 3.036, 8.303], [1.243, 9.675, 5.577], [7.44, 4.42, 10.355], [1.854, 5.053, 12.061], [0.204, 8.68, 6.354], [3.732, 8.464, 11.859], [7.293, 9.965, 11.633], [3.158, 0.528, 12.058], [9.422, 8.573, 9.991], [4.457, 6.346, 7.422], [8.32, 0.683, 11.282], [2.669, 7.67, 10.882], [7.862, 9.688, 6.523], [9.864, 2.401, 6.266], [9.848, 5.087, 9.573], [4.021, 10.445, 8.463], [7.293, 3.114, 5.855], [2.915, 6.08, 5.33], [0.29, 3.755, 9.7], [3.371, 5.82, 8.485], [4.822, 3.277, 6.774], [7.117, 3.914, 8.884], [0.045, 0.342, 9.71], [1.555, 5.878, 6.219], [8.597, 5.54, 10.551], [3.652, 4.265, 8.903], [3.831, 10.454, 5.342], [1.917, 5.953, 7.8], [3.85, 1.557, 8.552], [6.113, 4.17, 6.301], [1.77, 0.637, 12.963], [7.833, 6.736, 9.735], [6.024, 8.256, 14.397], [5.716, 10.328, 12.107], [1.891, 1.73, 6.195], [5.171, 9.845, 7.481], [1.437, 4.212, 10.744], [8.015, 0.734, 7.012], [0.844, 2.901, 6.7], [7.482, 8.986, 14.444], [9.223, 9.119, 5.845], [2.683, 10.059, 7.627], [0.941, 3.118, 8.313], [0.286, 9.265, 9.506], [7.957, 8.278, 9.325], [2.395, 0.167, 6.14], [1.617, 8.747, 10.26], [7.954, 9.187, 12.89], [8.362, 2.306, 6.832], [1.716, 9.744, 13.784], [4.749, 7.971, 5.424], [0.517, 7.113, 5.962], [4.431, 6.442, 5.808], [0.711, 7.444, 15.341], [0.293, 8.938, 7.961], [9.921, 2.665, 10.525], [5.069, 9.499, 5.882], [-0.136, 5.732, 17.138], [6.116, 2.451, 18.718], [3.338, 0.668, 17.702], [3.37, 9.405, 21.143], [4.488, 7.656, 21.431], [5.852, 0.653, 22.904], [2.178, 7.587, 19.099], [3.369, 5.91, 21.143], [4.485, 0.655, 21.429], [7.293, -0.046, 15.151], [9.984, 2.514, 17.412], [7.151, 9.399, 22.532], [3.37, 2.407, 21.141], [10.046, 7.584, 19.16], [8.62, 5.902, 21.143], [5.897, 2.399, 20.945], [8.295, 0.649, 22.954], [7.299, 4.101, 18.967], [9.148, 7.594, 17.146], [1.902, 9.403, 22.536], [1.049, 5.913, 18.901], [3.046, 4.157, 22.955], [2.963, 4.197, 15.432], [4.695, 4.207, 19.29], [8.295, 4.148, 22.953], [4.485, 4.158, 21.429], [8.3, 7.651, 22.96], [7.148, 2.398, 22.53], [3.931, 3.357, 13.91], [4.624, 2.249, 17.342], [-0.042, 0.886, 15.376], [1.9, 2.405, 22.531], [3.527, 4.009, 17.492], [0.604, 4.156, 22.905], [8.622, 9.399, 21.142], [0.856, 9.364, 18.906], [2.74, 0.443, 15.742], [9.739, 7.651, 21.435], [9.735, 4.15, 21.43], [0.651, 9.394, 20.952], [7.15, 5.9, 22.532], [9.991, 0.546, 19.252], [6.034, 9.519, 18.836], [3.052, 7.658, 22.962], [0.783, 2.411, 18.897], [4.922, 7.685, 19.284], [4.987, 1.67, 14.176], [4.708, 0.637, 19.346], [5.898, 9.397, 20.948], [5.858, 7.651, 22.905], [1.293, 5.565, 15.512], [2.049, 4.137, 18.987], [5.854, 4.154, 22.903], [1.9, 5.906, 22.535], [1.961, 0.68, 19.141], [0.647, 2.399, 20.947], [7.477, 2.612, 16.866], [8.747, 4.159, 17.521], [5.898, 5.901, 20.947], [2.078, 2.393, 17.222], [0.648, 5.899, 20.949], [9.981, 4.232, 19.28], [2.537, 5.974, 17.206], [3.046, 0.657, 22.954], [8.619, 2.398, 21.139], [7.717, 6.102, 17.473], [0.608, 7.65, 22.91], [0.604, 0.655, 22.905], [5.398, 4.712, 17.009], [5.981, 5.792, 18.635], [5.147, 7.051, 17.03], [9.736, 0.65, 21.43], [9.411, 4.468, 13.64], [1.608, 9.099, 15.545], [8.826, 2.92, 13.246], [4.657, 10.002, 14.841], [2.302, 9.313, 17.477], [8.951, 5.595, 12.122], [6.369, 6.093, 15.324], [4.8, 9.657, 17.236], [0.24, 3.821, 15.326], [10.354, 9.264, 17.083], [3.307, 4.48, 12.43], [0.877, 5.034, 13.382], [3.186, 8.172, 15.534], [7.121, 0.725, 18.718], [8.37, 7.928, 15.303], [2.016, 2.052, 13.778], [5.654, 4.261, 14.181], [1.112, 2.128, 15.521], [7.059, 2.501, 14.633], [3.571, 7.772, 17.545], [8.802, 0.539, 17.164], [7.712, 8.822, 17.949]]}, "notes_on_the_results": {"known_limit": "Where our DFT code holds a lanthanide's 4f shell in the core, it uses pslibrary's PAW files with an added f projector. That projector was set by agreement with VASP, so a repeat in VASP isn't wholly independent. "}, "run_times": ["melt and quench of 2 cells with the learned potential PET-MAD, 64 runs (166 atoms): 2,433 to 7,972 s each on 4 vCPUs (AMD EPYC, Intel Xeon).", "r²SCAN relaxation in our DFT code, 128 runs (166 atoms): 126 to 1,040 s each on 16 vCPUs (AMD EPYC, Intel Xeon).", "HSE06 single point in our DFT code, 4 runs (166 atoms): 474 to 921 s each on 16 vCPUs (AMD EPYC)."]}